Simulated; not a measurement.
{"formula": "Tl5GaF8", "space_group": "F-43m", "property": "spin–orbit splittings at the band edges", "method": {"name": "r²SCAN with spin–orbit coupling", "program": "dft", "known_error": "In our tests on 11 semiconductors with no atom heavier than tellurium, r²SCAN's split-off energies were typically 5% under the measured ones (in Carrier and Wei, arXiv:cond-mat/0403409), while its gaps are usually too narrow, and its spin splittings have had only one test against measurement (Sakano et al., arXiv:1205.3005)."}, "notes": ["The bands, and so the gap, were made self-consistent with spin–orbit coupling, with no atom moved.", "Coordinates of k are in the reciprocal axes of the conventional cell.", "The remaining notes are on the crystal's structure and ground state.", "Without spin–orbit coupling, the gap in r²SCAN of a halide of Tl or Pb is typically about 10% too narrow.", "With spin–orbit coupling a gap in r²SCAN is usually too narrow, so it needn't be nearer the real one than the gap without."], "values": {"r²SCAN_gap_without_the_coupling_eV": 3.99, "r²SCAN_gap_with_the_coupling_eV": 3.85, "valence_top_at": "W", "conduction_bottom_at": "near k = (0.52, 0.48, 0.48)", "valence_spin_splitting_meV": 12, "conduction_spin_splitting_meV": 7, "conduction_spin_splitting_coefficient_α_eV_Å": 0.18}, "structure": {"cell": {"a": 10.837}, "sites": [["Tl", "4a", 0, 0, 0], ["Tl", "16e", 0.6236, 0.6236, 0.6236], ["Ga", "4c", 0.25, 0.25, 0.25], ["F", "16e", 0.3446, 0.3446, 0.3446], ["F", "16e", 0.8568, 0.8568, 0.8568]], "relaxed_in": "r²SCAN", "starting_structure": "a calculated one from the Alexandria database"}, "ground_state": {"method": "r²SCAN", "program": "dft", "energy_above_hull_meV_per_atom": 94, "magnetic_order": "none"}, "notes_on_the_results": {"notes": ["Without the coupling, neither edge is a threefold level that lies clear of the other bands, so no split-off energy is given.", "Spins at the valence edge: the band's two branches lie 12 meV apart. The edge is a valley away from the k-points at which time reversal makes them meet, so it has no linear coefficient.", "Spins at the conduction edge: the band's two branches lie 7.2 meV apart. The edge lies 0.021 Å⁻¹ from L, where time reversal makes them meet, and 2.1 meV lower than the band there. Near L they part by 2αk, with a linear coefficient α of 0.18 eV Å across [1 1 1] and next to nothing along it. The spins circle round the point at right angles to k, in Rashba's pattern. Their component along any one axis makes up at most 50% of their squared length, with each direction of k weighted by its splitting squared. The points that are equivalent to it, or nearly, have other axes, and over them all the share is 33%. Rashba's pattern makes up 100% of the spins' squared length, with the same weights."]}, "run_times": {"this_property": ["r²SCAN+SOC single point with band energies (14 atoms, 3×3×3 k-mesh, with a search for the band edges over many further k-points): 23 s on 16 vCPUs (Intel Xeon)."]}}